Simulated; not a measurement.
{"formula": "Ti5CrFe4", "space_group": "P4/mmm", "property": "Bader charges", "method": {"name": "r²SCAN, with Bader's analysis of the density", "program": "our DFT code", "known_error": "In our tests on over 100 crystals, our DFT code's and VASP's mean charges of an element differed by 0.01 e in the median, and by about 0.3 e at most, in perchlorates, where our DFT code's match a calculation with all the electrons."}, "notes": ["Sites are numbered by element in the order of the structure's list, and are given only where an element's atoms differ by 0.05 e or more.", "A Bader charge is not an oxidation state: in a salt it's usually smaller, and in an alloy it also counts how the atoms share the space.", "Our own script averages the atoms' charges, and gives any maximum of the density on a bond between two like atoms of a non-metal or metalloid to those atoms.", "Electrons between the atoms, as in an electride, count as an atom's unless the density has a maximum there.", "The remaining notes are on the crystal's structure and ground state.", "r²SCAN puts the magnetic metals Cr, Fe and Co too low in energy beside many of their compounds, so one that has been made can seem unstable, most of all where that element is among its competing phases.", "r²SCAN can give a metal moments that are too large, or that the real one lacks, and can choose the wrong order."], "caution": "The crystal's structure or ground state is in some doubt; see the notes after the results.", "values": {"mean_charges_e": {"Ti": 1.24, "Cr": -0.86, "Fe": -1.33}, "charges_of_unlike_sites_e": {"Ti1": 1.31, "Ti2": 1.3, "Ti3": 1.13, "Fe1": -1.3, "Fe2": -1.36}, "mean_basin_volumes_Å3": {"Ti": 9.7, "Cr": 16.5, "Fe": 16.3}}, "structure": {"cell": {"a": 2.951, "c": 14.959}, "sites": [["Ti", "1a", 0, 0, 0], ["Ti", "2g", 0, 0, 0.1966], ["Ti", "2g", 0, 0, 0.3927], ["Cr", "1d", 0.5, 0.5, 0.5], ["Fe", "2h", 0.5, 0.5, 0.0977], ["Fe", "2h", 0.5, 0.5, 0.2933]], "relaxed_in": "r²SCAN", "starting_structure": "a calculated one from the Alexandria database"}, "ground_state": {"method": "r²SCAN", "program": "our DFT code", "energy_above_hull_meV_per_atom": 27, "magnetic_order": "ferromagnetic", "kind_of_order_is_decided_in_this_method": false}, "notes_on_the_results": {"notes": ["The remaining notes are on the crystal's structure and ground state.", "The magnetic order is undecided, since the lowest states are too close to rank with confidence."]}, "run_times": {"this_property": ["Our DFT code, r²SCAN single point with Bader charges (10 atoms, 676 k-points, spin-polarised): 2.5 min on 4 vCPUs (AMD EPYC)."]}}